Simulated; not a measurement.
{"formula": "SrCu2Se2", "space_group": "I4/mmm", "property": "band gap", "method": {"name": "HSE06, without phonons or spin–orbit coupling, but for the values that name the coupling", "program": "dft", "known_error": "In our tests on 80 compounds of Cu or Ag, HSE06 missed the measured gap by 0.35 eV on average, and was usually too narrow."}, "notes": ["Coordinates of k are in the reciprocal axes of the conventional cell."], "caution": "The crystal's structure or ground state is in some doubt; see the notes after the results.", "values": {"band_gap_eV": 1.83, "gap_type": "direct", "valence_top_at": "Γ", "conduction_bottom_at": "Γ", "least_direct_gap_eV": 1.83, "band_gap_with_spin_orbit_eV": 1.82}, "structure": {"cell": {"a": 3.912, "c": 13.149}, "sites": [["Sr", "2a", 0, 0, 0], ["Cu", "4d", 0, 0.5, 0.25], ["Se", "4e", 0, 0, 0.3688]], "relaxed_in": "r²SCAN", "starting_structure": "a calculated one from the Open Quantum Materials Database"}, "ground_state": {"method": "r²SCAN", "program": "dft", "energy_above_hull_meV_per_atom": 87, "band_gap_eV": 1.22, "magnetic_order": "none"}, "notes_on_the_results": {"notes": ["The valence bands are as high at a point near k = (0.2, 0, 1), to within 0.01 eV.", "The gap with spin–orbit coupling is HSE06's, less the 0.01 eV that the coupling takes from the gap in r²SCAN on this structure.", "The remaining notes are on the crystal's structure and ground state.", "Another structure of this formula, one built by analogy in space group Pnma, lies 51 meV per atom below the crystal."]}, "run_times": {"this_property": ["HSE06 single point with band energies (5 atoms, 147 k-points, bands at 6 k-points): 10 s on 16 vCPUs (AMD EPYC).", "r²SCAN+SOC single point with band energies (5 atoms, 100 k-points, with a search for the band edges over many further k-points): 8 s on 16 vCPUs (AMD EPYC).", "Together these used 4.8 vCPU-minutes.", "Of these, the runs added for a study of the band edges with spin–orbit coupling (methods run: r²SCAN+SOC) used 2.1 vCPU-minutes.", "A calculation may also rest on runs that weren't added for it."]}}